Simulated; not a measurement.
{"formula": "Ag2S3", "space_group": "Fdd2", "property": "band gap under pressure", "method": {"name": "r²SCAN+rVV10, from cells of slightly less and more volume with the shape and atoms relaxed, at 0 K", "program": "dft", "known_error": "In our tests of r²SCAN on nine mostly stiff crystals without moments, the gap's dE/d ln V was on average 1.0 eV from the measured one and its dE/dP 7 meV per GPa, though a soft crystal's error per GPa can be many times that."}, "notes": ["The remaining notes are on the crystal's structure and ground state.", "r²SCAN+rVV10 puts Cu's and Ag's filled d levels too high, so such a compound's gap is typically 0.6 to 1.1 eV too narrow, and can close."], "caution": "Some of these results are doubtful; see the notes after them.", "values": {"gap_slope_with_pressure_meV_per_GPa": -166, "gap_slope_with_log_volume_eV": 3.89, "least_direct_gap_slope_with_log_volume_eV": 3.61, "hydrostatic_bulk_modulus_GPa": 23.4}, "structure": {"cell": {"a": 12.162, "b": 16.744, "c": 4.385}, "sites": [["Ag", "16b", 0.049, 0.2071, 0], ["S", "8a", 0, 0, 0.3305], ["S", "16b", 0.1077, 0.0624, 0.0461]], "relaxed_in": "r²SCAN+rVV10", "starting_structure": "a calculated one from the Alexandria database"}, "ground_state": {"method": "r²SCAN+rVV10", "program": "dft", "energy_above_hull_meV_per_atom": 113, "band_gap_eV": 0.97, "magnetic_order": "none"}, "notes_on_the_results": {"notes": ["With 2% less and more volume (steps of 0.02 in ln V), and the shape and atoms relaxed, the pressure changes by +0.51 and −0.43 GPa, which is a bulk modulus of 23.4 GPa. Each 1% of volume changes a by 0.25%, b by −0.14% and c by 0.88%.", "The r²SCAN+rVV10 gap changes by −81 meV when squeezed and by +74 meV when stretched, so dE/d ln V is 3.89 eV and dE/dP is −165.7 meV per GPa.", "The least direct gap changes by −76 meV when squeezed and by +69 meV when stretched, so its dE/d ln V is 3.61 eV and its dE/dP is −153.9 meV per GPa.", "Its elastic constants didn't settle whether the structure is mechanically stable, and these results are for it with its symmetry kept."]}, "run_times": {"this_property": ["r²SCAN+rVV10 relaxation in a fixed cell, 6 runs (10 atoms, 180 k-points): from 10 s (2 steps) to 21 s (5 steps) on 16 vCPUs (AMD EPYC), summing to 95 s.", "r²SCAN+rVV10 single point with band energies, 2 runs (10 atoms, 160 k-points, bands at 46 k-points): 8 to 9 s each on 16 vCPUs (AMD EPYC).", "r²SCAN+rVV10 single point with band energies (10 atoms, 48 k-points, bands at 46 k-points): 19 s on 4 vCPUs (AMD EPYC).", "Together these used 31 vCPU-minutes."]}}